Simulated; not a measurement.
{"material": "amorphous SiO₂/largely crystalline HfO₂ with an oxide layer of 50% B and 50% Ce", "family": "dipole layers between amorphous silica and largely crystalline hafnia", "design": {"dopant": "B", "codopant": "Ce", "share": 50}, "added_cations_1e14_per_cm2": {"B": 3.63, "Ce": 3.63}, "method": "Learned potentials made this structure. NEP89 quenched the two films, and PET-MAD relaxed them, and then, with every mass set to 25 u, melted the middle of the stack at 5000 K, held it at 3200 K for 4.5 ps, cooled it to 1400 K in 9 ps and then to 100 K, and relaxed it. r²SCAN at 500 eV (PAW, Γ point, dipole correction) then relaxed it for up to 12 steps, towards 0.12 eV/Å. Atoms tagged 0 stayed where the potentials put them, and those tagged 2 moved as one body. The undoped stacks' and crystalline oxides' values were calculated beforehand in the DFT code, with the same PAW files. A threshold shift is the vacuum step of a blank, which is the same stack with a layer of HfO₂, less this stack's.", "check_against_measurements": "This method missed its check: for six elements, differences between mean shifts were 0.32 V off, where 0.25 was allowed and predicting no change gives 0.44. That supports a large change's direction, and not its size. The other quantities are unchecked. No measured shift was compared for B. No measured shift was compared for Ce.", "limits": "There is no silicon channel, gate metal or fixed charge, and the layer was put at the interface by hand. The potentials have no explicit long-range electrostatics. PET-MAD's energies favour large dipoles more than r²SCAN's do, so it probably exaggerates differences between layers. The slab's free faces can set its gap. The melt's height is fixed by an assumed volume for each oxide, which the added thickness mostly repeats.", "note": "This is one small glass. Its step scatters from glass to glass by 0.6 to 1.2 V, depending on the layer, so only the mean of many is a prediction. A state's shares are as the DFT code divides it among the atoms, and another division would give other shares.", "zero_of_the_shifts": "The blank only adds HfO₂ to HfO₂, which should shift nothing, yet its vacuum step lies 0.26 ± 0.05 V from that of the stack with no layer, for an unknown cause. So the zero of these shifts is unsure by about that much, and those from the blank were mostly more negative than the measured ones.", "threshold_shift_of_all_cells_V": {"mean": -0.518, "standard_error": 0.064, "cells": 124, "mean_from_the_stack_with_no_layer": -0.257}, "r2SCAN": {"vacuum_step_hafnia_less_silica_eV": -0.543, "slab_gap_eV": 0.734, "highest_filled_state_shares": {"Si": 0.0, "O": 0.92, "Hf": 0.07, "Ce": 0.01, "B": 0.0}, "lowest_empty_state_shares": {"Si": 0.0, "O": 0.03, "Hf": 0.0, "Ce": 0.96, "B": 0.0}, "threshold_shift_V": -0.936, "largest_force_left_eV_per_angstrom": 0.298, "dopants": {"B": {"effective_coordination_number": 2.97, "oxygen_bond_angstrom": 1.376, "share_of_its_oxygens_on_Si": 0.33, "share_of_its_oxygens_on_Hf": 0.5}, "Ce": {"effective_coordination_number": 4.99, "oxygen_bond_angstrom": 2.245, "share_of_its_oxygens_on_Si": 0.33, "share_of_its_oxygens_on_Hf": 0.61}}, "Si_O_Si_bridges": 42, "oxygens_on_one_Si": 12, "O_O_bonds": 0}, "structure_from_the_learned_potentials": {"cell_angstrom": [10.5, 10.5, 29.0], "elements": "Si O Si O O O O O O Si O O Si O O O Si O O O Si O O O Si O O O O O Si O Si Si Si Si Si Si O O O O O Si Si O O O Si O O Si O Si Si O O Si O Si O O O O Si O O O O O Si O O Hf O O O O O O O O Hf Hf O Hf O O Hf O O O O O O O O O Hf Hf Hf Hf Hf Hf Hf O Hf O O O O O Hf Hf Hf Hf O O O Hf O O O Hf O O O Hf O O O O O Hf Hf O O O O Hf O Hf O O O O O Ce B O O O Ce Ce B O O B O O B Ce O O O O", "tags": "0010100110000100011111110000010100001110001101101101011001100100011011102112212211121121212121122212121112211112112122112222112222121221121212211111111111111111111111", "positions_angstrom": [[4.132, 8.754, 5.889], [2.688, 8.373, 5.187], [9.25, 9.945, 12.78], [7.721, 10.191, 6.25], [7.577, 7.087, 12.547], [3.812, 10.216, 6.497], [1.936, 1.716, 6.008], [3.817, 3.294, 9.967], [6.824, 2.09, 12.418], [5.612, 3.394, 6.601], [0.353, 2.418, 8.097], [10.269, 0.332, 6.603], [8.254, 7.881, 8.424], [9.361, 2.638, 10.29], [8.756, 3.938, 7.86], [3.432, 5.638, 8.307], [9.342, 2.672, 8.691], [2.138, 1.072, 10.777], [4.158, 6.487, 11.928], [4.636, 1.138, 11.037], [4.789, 7.048, 10.565], [5.342, 5.718, 9.802], [8.497, 4.279, 12.055], [1.423, 6.296, 9.915], [0.407, 1.832, 6.559], [3.043, 1.366, 8.277], [9.001, 9.326, 8.407], [4.945, 4.82, 6.178], [0.233, 7.231, 5.509], [6.159, 4.514, 13.167], [9.237, 6.753, 5.947], [3.614, 7.784, 9.72], [8.638, 3.799, 6.233], [2.546, 6.866, 8.932], [3.883, 5.871, 6.752], [1.753, 7.31, 6.034], [4.924, 4.01, 14.111], [6.987, 3.664, 12.052], [1.983, 1.163, 13.477], [9.83, 2.774, 5.732], [2.514, 5.866, 5.857], [5.71, 3.415, 8.205], [0.011, 6.784, 15.24], [1.654, 0.297, 12.147], [7.04, 8.724, 6.031], [5.326, 3.845, 15.684], [8.101, 9.464, 11.694], [8.46, 1.379, 8.213], [5.218, 4.095, 9.6], [0.085, 10.41, 11.983], [4.424, 7.41, 6.777], [7.486, 8.024, 11.244], [5.634, 8.903, 5.227], [3.859, 6.6, 13.499], [9.868, 3.436, 11.604], [9.16, 6.843, 7.57], [8.917, 5.226, 5.519], [3.419, 1.689, 9.948], [8.164, 7.367, 9.932], [3.354, 1.25, 6.708], [6.888, 8.104, 7.553], [0.524, 4.43, 11.055], [7.098, 3.296, 5.936], [4.581, 2.198, 6.197], [8.854, 0.055, 7.363], [10.24, 2.651, 12.935], [6.084, 5.777, 17.484], [1.863, 7.658, 7.654], [6.417, 3.672, 10.574], [5.913, 8.174, 10.852], [5.353, 1.356, 12.513], [8.114, 7.74, 5.284], [9.149, 1.526, 23.758], [6.315, 3.348, 19.762], [8.387, 6.578, 18.346], [6.34, 1.524, 23.809], [9.15, 5.028, 23.756], [7.411, 8.419, 20.219], [1.41, 3.275, 21.997], [3.905, 8.524, 23.76], [7.44, 10.238, 18.159], [0.138, 5.235, 19.822], [1.885, 0.802, 15.384], [10.444, 10.273, 23.385], [1.032, 2.665, 15.778], [4.267, 4.937, 17.763], [3.9, 1.531, 23.754], [7.554, 4.954, 20.265], [7.778, 1.525, 22.286], [7.701, 2.165, 15.765], [3.941, 6.774, 21.8], [2.458, 1.394, 20.154], [9.156, 8.526, 23.759], [10.441, 0.362, 15.694], [6.274, 9.74, 16.17], [3.897, 5.028, 23.76], [6.339, 5.024, 23.81], [3.935, 3.282, 21.8], [10.41, 8.652, 15.905], [5.194, 6.775, 23.385], [6.619, 6.643, 19.413], [2.529, 5.026, 22.284], [9.7, 3.52, 19.484], [10.118, 7.075, 19.192], [3.352, 8.575, 18.491], [6.66, 3.275, 21.996], [10.447, 6.775, 23.381], [2.376, 9.348, 12.501], [0.554, 7.884, 17.607], [5.198, 8.135, 19.149], [3.716, 5.072, 14.044], [9.186, 3.274, 21.802], [9.519, 2.081, 14.778], [3.315, 1.541, 18.392], [7.777, 5.025, 22.285], [6.262, 10.026, 19.726], [9.189, 10.274, 21.801], [1.091, 5.026, 23.807], [1.944, 10.423, 17.968], [0.84, 10.453, 19.805], [1.09, 1.524, 23.813], [6.346, 8.526, 23.811], [6.664, 10.274, 21.993], [5.19, 3.275, 23.383], [2.39, 8.707, 20.112], [9.114, 4.174, 14.951], [6.665, 6.776, 21.999], [5.197, 10.273, 23.384], [1.413, 10.276, 21.997], [3.94, 10.272, 21.802], [3.654, 1.17, 16.271], [9.19, 6.776, 21.799], [5.53, 0.154, 13.581], [2.532, 8.526, 22.286], [2.526, 1.526, 22.286], [10.308, 1.641, 19.628], [3.316, 6.651, 17.8], [1.416, 6.777, 21.991], [5.008, 7.429, 14.266], [10.44, 3.274, 23.386], [9.445, 8.674, 13.815], [7.782, 8.525, 22.287], [1.097, 8.524, 23.808], [10.213, 8.88, 19.926], [5.024, 5.076, 19.612], [0.14, 6.604, 11.891], [6.839, 1.466, 20.231], [6.875, 8.375, 14.417], [2.205, 8.656, 13.675], [10.468, 3.721, 17.585], [2.405, 3.449, 17.605], [4.575, 2.498, 13.536], [7.864, 4.753, 16.556], [9.448, 6.157, 13.654], [0.694, 5.807, 10.967], [4.533, 10.464, 18.693], [7.692, 6.523, 15.149], [7.436, 9.638, 16.965], [8.648, 0.605, 13.707], [2.446, 7.322, 13.733], [1.131, 3.341, 17.004], [5.768, 1.406, 15.65], [7.889, 3.383, 18.448], [8.441, 8.942, 16.372], [1.784, 9.246, 14.87], [4.938, 2.826, 18.33]]}, "structure_after_r2SCAN": {"cell_angstrom": [10.5, 10.5, 29.0], "elements": "Si O Si O O O O O O Si O O Si O O O Si O O O Si O O O Si O O O O O Si O Si Si Si Si Si Si O O O O O Si Si O O O Si O O Si O Si Si O O Si O Si O O O O Si O O O O O Si O O Hf O O O O O O O O Hf Hf O Hf O O Hf O O O O O O O O O Hf Hf Hf Hf Hf Hf Hf O Hf O O O O O Hf Hf Hf Hf O O O Hf O O O Hf O O O Hf O O O O O Hf Hf O O O O Hf O Hf O O O O O Ce B O O O Ce Ce B O O B O O B Ce O O O O", "tags": "0010100110000100011111110000010100001110001101101101011001100100011011102112212211121121212121122212121112211112112122112222112222121221121212211111111111111111111111", "positions_angstrom": [[4.132, 8.754, 5.889], [2.688, 8.373, 5.187], [9.233, 9.948, 12.702], [7.721, 10.191, 6.25], [7.519, 7.095, 12.44], [3.812, 10.216, 6.497], [1.936, 1.716, 6.008], [3.789, 3.332, 9.946], [6.75, 2.081, 12.422], [5.612, 3.394, 6.601], [0.353, 2.418, 8.097], [10.269, 0.332, 6.603], [8.254, 7.881, 8.424], [9.417, 2.788, 10.272], [8.756, 3.938, 7.86], [3.432, 5.638, 8.307], [9.342, 2.672, 8.691], [2.102, 1.166, 10.751], [4.202, 6.547, 11.87], [4.619, 1.126, 10.942], [4.805, 7.083, 10.497], [5.368, 5.752, 9.744], [8.388, 4.26, 12.114], [1.45, 6.194, 9.892], [0.407, 1.832, 6.559], [3.043, 1.366, 8.277], [9.001, 9.326, 8.407], [4.945, 4.82, 6.178], [0.233, 7.231, 5.509], [5.996, 4.51, 13.127], [9.237, 6.753, 5.947], [3.6, 7.807, 9.688], [8.638, 3.799, 6.233], [2.546, 6.866, 8.932], [3.883, 5.871, 6.752], [1.753, 7.31, 6.034], [4.7, 3.986, 13.972], [6.88, 3.658, 12.071], [1.894, 1.135, 13.45], [9.83, 2.774, 5.732], [2.514, 5.866, 5.857], [5.71, 3.415, 8.205], [-0.231, 6.684, 15.278], [1.593, 0.344, 12.079], [7.04, 8.724, 6.031], [5.016, 3.892, 15.548], [8.079, 9.482, 11.619], [8.46, 1.379, 8.213], [5.199, 4.121, 9.578], [0.032, 10.446, 11.874], [4.424, 7.41, 6.777], [7.453, 8.062, 11.166], [5.634, 8.903, 5.227], [3.715, 6.581, 13.395], [9.799, 3.514, 11.653], [9.16, 6.843, 7.57], [8.917, 5.226, 5.519], [3.399, 1.723, 9.915], [8.148, 7.34, 9.908], [3.354, 1.25, 6.708], [6.888, 8.104, 7.553], [0.354, 4.732, 11.431], [7.098, 3.296, 5.936], [4.581, 2.198, 6.197], [8.854, 0.055, 7.363], [10.221, 2.59, 12.857], [6.366, 5.835, 17.22], [1.863, 7.658, 7.654], [6.373, 3.682, 10.572], [5.901, 8.247, 10.742], [5.283, 1.319, 12.441], [8.114, 7.74, 5.284], [9.227, 1.652, 23.408], [6.479, 3.466, 19.394], [8.66, 6.688, 18.183], [6.418, 1.65, 23.458], [9.228, 5.155, 23.406], [7.507, 8.568, 19.861], [1.488, 3.401, 21.646], [3.983, 8.651, 23.409], [7.471, 10.47, 17.826], [0.397, 5.272, 19.684], [1.861, 0.732, 15.364], [10.522, 10.399, 23.035], [1.003, 2.614, 15.676], [4.483, 5.049, 17.356], [3.978, 1.657, 23.404], [7.644, 5.106, 19.939], [7.855, 1.652, 21.935], [7.684, 2.248, 15.597], [4.019, 6.9, 21.449], [2.553, 1.474, 19.827], [9.234, 8.653, 23.408], [10.388, 0.319, 15.612], [6.251, 9.733, 15.96], [3.975, 5.155, 23.41], [6.417, 5.15, 23.459], [4.013, 3.408, 21.449], [10.364, 8.63, 15.801], [5.272, 6.901, 23.035], [6.718, 6.76, 19.118], [2.606, 5.153, 21.933], [9.904, 3.591, 19.299], [10.346, 7.152, 19.168], [3.488, 8.662, 18.112], [6.738, 3.402, 21.645], [10.525, 6.902, 23.03], [2.318, 9.379, 12.374], [0.687, 7.99, 17.491], [5.303, 8.242, 18.819], [3.479, 5.018, 13.787], [9.264, 3.4, 21.451], [9.519, 2.059, 14.691], [3.438, 1.685, 18.098], [7.855, 5.152, 21.934], [6.319, 10.156, 19.424], [9.267, 10.4, 21.451], [1.168, 5.152, 23.456], [2.04, 10.562, 17.577], [0.985, 10.524, 19.465], [1.168, 1.65, 23.462], [6.424, 8.653, 23.46], [6.741, 10.401, 21.643], [5.267, 3.402, 23.033], [2.523, 8.808, 19.737], [9.215, 4.193, 14.775], [6.743, 6.903, 21.648], [5.275, 10.4, 23.033], [1.491, 10.402, 21.646], [4.018, 10.398, 21.452], [3.726, 1.25, 16.005], [9.268, 6.903, 21.448], [5.469, 0.095, 13.467], [2.61, 8.653, 21.935], [2.604, 1.652, 21.936], [10.458, 1.718, 19.263], [3.542, 6.766, 17.343], [1.494, 6.903, 21.641], [4.801, 7.352, 14.306], [10.518, 3.4, 23.035], [9.49, 8.655, 13.692], [7.859, 8.652, 21.936], [1.174, 8.65, 23.458], [10.382, 8.97, 19.813], [5.135, 5.154, 19.249], [0.004, 7.04, 11.611], [6.919, 1.585, 19.905], [6.731, 8.276, 14.306], [2.116, 8.654, 13.515], [10.577, 4.023, 17.329], [2.472, 3.508, 17.367], [4.456, 2.458, 13.405], [8.452, 5.101, 16.502], [9.497, 6.235, 13.406], [0.603, 6.042, 10.948], [4.618, 10.553, 18.336], [7.708, 6.555, 14.889], [7.424, 9.692, 16.737], [8.612, 0.581, 13.646], [2.27, 7.29, 13.504], [1.201, 3.438, 16.791], [5.814, 1.481, 15.552], [8.146, 3.489, 18.218], [8.392, 8.876, 16.243], [1.749, 9.197, 14.747], [5.112, 2.863, 17.981]]}, "run_times": ["melt and quench of 2 cells with the learned potential PET-MAD, 64 runs (166 atoms): 3,548 to 6,232 s each on 4 vCPUs (AMD EPYC, Intel Xeon).", "r²SCAN relaxation, 127 runs (166 atoms): 503 to 9,206 s each on 16 vCPUs (AMD EPYC, Intel Xeon).", "HSE06 single point, 4 runs (166 atoms): 653 to 1,732 s each on 16 vCPUs (AMD EPYC, Intel Xeon)."]}